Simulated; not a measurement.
{"material": "amorphous Al₀.₈Y₀.₂O₁.₂₉N₀.₁₄ on AlGaAs₂", "family": "amorphous insulators on silicon, germanium and other cubic channels", "design": {"channel": "AlGaAs2", "host": "Al", "guest": "Y", "share": 0.2, "nitrogen": 0.1}, "what": "one cell of amorphous Al₀.₈Y₀.₂O₁.₂₉N₀.₁₄", "formula": "Al39Y10N7O63", "method": "Quenched from the melt with the learned potential PET-MAD, which also gave the vibrations, and relaxed with its cell in r²SCAN (our DFT code). The gap with vibrations is from one snapshot, so its difference from the gap at rest is noisy. A gap is at Γ. It passes over one filled level for every 20 anions, and up to as many empty ones that are spread over fewer than ten atoms. Our DFT code is version 0.2.0, and VASP is version 6.6.1, in our patched build r10. PET-MAD gives forces in two ways, as the gradient of its energy and by a quicker direct prediction, which needn't agree with it. This cell was quenched with the gradient, and the glasses in the method's own check against measurements with the direct forces. The optical permittivity is from r²SCAN in VASP.", "check_against_measurements": {"summary": "This method failed its check, against internal photoemission from one group on 12 channels and photoemission from seven groups on silicon. Between channels, a change in the insulator's conduction edge over the channel's valence edge was 0.68 eV off (root mean square), where 0.5 was allowed and predicting no change gives 0.70. A change of insulator was 0.69 eV off for electrons, against 0.64, and 0.87 for holes, against 0.92. Without silica, both were about twice as far off as predicting no change. Against internal photoemission, the conduction edges of insulators other than silica lay 0.5 eV too low on silicon, on average, and 0.5 eV too high on germanium. Barriers for holes were 0.7 eV too high on average, and Al₂O₃'s and HfO₂'s on silicon 0.9 to 2.3 eV too high. Nine of the alloy channels weren't compared, SiGe among them. The channel's gap, which the barrier for electrons subtracts, is unchecked, as are the density, the permittivity and the bonds.", "properties": {}}, "caveats": ["By our own rule, a cell is partly crystallised if its cations' strongest Bragg peak is over half a perfect crystal's. Glassy ones have 0.15 to 0.4 of it, and some lie between.", "The hybrid's gaps of these glasses can miss those of real films by about 2 eV either way. Silica's is 9.9 eV against a measured 8.9 (Afanas'ev and Stesmans, 2000)."], "quench_ps": 13.8, "partly_crystallised": false, "density_g_cm3": 3.552, "optical_permittivity_zz": 3.116, "gap_ev": {"r2scan": 4.022, "hse06": 4.968, "dielectric_dependent_pbe0": 6.364, "dielectric_dependent_pbe0_with_vibrations": 6.178}, "cations": {"Al": {"anions_around": 4.308, "median_bond_angstrom": 1.81}, "Y": {"anions_around": 6.9, "median_bond_angstrom": 2.331}}, "largest_force_left_ev_angstrom": 0.04, "structure_from_learned_potential": {"lattice_angstrom": [[11.246, 0.0, 0.0], [0.0, 11.246, 0.0], [0.0, 0.0, 11.246]], "sites_fractional": [["Y", 0.6026, 0.1501, 0.8607], ["Al", 0.9214, 0.1265, 0.2022], ["Al", 0.9491, 0.0219, 0.4821], ["Al", 0.7624, 0.7399, 0.9691], ["Y", 0.1092, 0.9067, 0.7146], ["O", 0.9145, 0.4674, 0.1475], ["O", 0.7714, 0.0851, 0.794], ["O", 0.0063, 0.9261, 0.8763], ["O", 0.523, 0.1303, 0.6815], ["Al", 0.7786, 0.7318, 0.269], ["O", 0.0915, 0.7102, 0.7776], ["Al", 0.8246, 0.61, 0.7404], ["O", 0.5048, 0.6863, 0.5544], ["N", 0.9535, 0.4045, 0.414], ["Al", 0.5791, 0.5147, 0.1705], ["Al", 0.4666, 0.2268, 0.5754], ["O", 0.2781, 0.6958, 0.1941], ["Al", 0.5761, 0.5912, 0.4375], ["O", 0.5896, 0.3413, 0.8063], ["Al", 0.3749, 0.7292, 0.6356], ["O", 0.1789, 0.2515, 0.6769], ["O", 0.9081, 0.8685, 0.4627], ["O", 0.6358, 0.4952, 0.5461], ["O", 0.4283, 0.5754, 0.3619], ["O", 0.1789, 0.2351, 0.4037], ["O", 0.2855, 0.6208, 0.954], ["Al", 0.1535, 0.6386, 0.6499], ["O", 0.4455, 0.7102, 0.775], ["Al", 0.4948, 0.0186, 0.2833], ["N", 0.0796, 0.7366, 0.0551], ["O", 0.6829, 0.4761, 0.0588], ["O", 0.2512, 0.0347, 0.757], ["Al", 0.4449, 0.6616, 0.924], ["O", 0.8711, 0.6517, 0.894], ["O", 0.7671, 0.8601, 0.8679], ["O", 0.9673, 0.1288, 0.3633], ["O", 0.8074, 0.2398, 0.1428], ["O", 0.2139, 0.915, 0.0193], ["Al", 0.0274, 0.6589, 0.9173], ["Al", 0.1976, 0.1621, 0.5479], ["O", 0.113, 0.4694, 0.6471], ["O", 0.5047, 0.9377, 0.1515], ["Y", 0.974, 0.3534, 0.8007], ["Al", 0.2063, 0.4867, 0.9399], ["Al", 0.0551, 0.9063, 0.0281], ["Y", 0.5987, 0.8336, 0.7679], ["Al", 0.775, 0.7926, 0.5273], ["Al", 0.2285, 0.1882, 0.8196], ["Y", 0.297, 0.4704, 0.2527], ["O", 0.2251, 0.7817, 0.6005], ["O", 0.5401, 0.6729, 0.1823], ["O", 0.5703, 0.2415, 0.031], ["O", 0.3627, 0.1766, 0.8999], ["Al", 0.8162, 0.3835, 0.0731], ["O", 0.222, 0.396, 0.0672], ["O", 0.8737, 0.2603, 0.6547], ["Al", 0.9976, 0.4949, 0.5447], ["Al", 0.4136, 0.7039, 0.2748], ["O", 0.2767, 0.3968, 0.8319], ["O", 0.9303, 0.9989, 0.6645], ["O", 0.6205, 0.4455, 0.3089], ["O", 0.3035, 0.576, 0.6541], ["Al", 0.6928, 0.0806, 0.377], ["Al", 0.5479, 0.8387, 0.4837], ["O", 0.4233, 0.8214, 0.3728], ["Al", 0.4057, 0.0233, 0.6967], ["Al", 0.6662, 0.1659, 0.1273], ["N", 0.5872, 0.161, 0.2697], ["O", 0.0592, 0.505, 0.9015], ["O", 0.1084, 0.2258, 0.9194], ["O", 0.4852, 0.975, 0.8387], ["Y", 0.2645, 0.9091, 0.4386], ["O", 0.3862, 0.3069, 0.3281], ["Y", 0.4226, 0.3492, 0.9774], ["O", 0.2688, 0.174, 0.1362], ["Al", 0.2929, 0.1869, 0.2911], ["Al", 0.8224, 0.117, 0.6532], ["N", 0.9278, 0.6748, 0.2958], ["Y", 0.5119, 0.5077, 0.6977], ["Y", 0.3761, 0.0082, 0.0087], ["O", 0.7922, 0.0949, 0.5013], ["O", 0.7861, 0.0327, 0.2591], ["Al", 0.5438, 0.3047, 0.3343], ["O", 0.6633, 0.8778, 0.5924], ["Al", 0.9631, 0.5135, 0.2815], ["Al", 0.1021, 0.6963, 0.2179], ["O", 0.0423, 0.2475, 0.1917], ["Al", 0.5652, 0.8022, 0.091], ["N", 0.9537, 0.0001, 0.1058], ["Al", 0.033, 0.2709, 0.351], ["O", 0.6045, 0.727, 0.9514], ["O", 0.1273, 0.8052, 0.3419], ["O", 0.695, 0.0438, 0.0325], ["O", 0.0459, 0.6442, 0.5265], ["Al", 0.665, 0.4512, 0.8958], ["O", 0.4246, 0.8902, 0.6068], ["O", 0.5825, 0.9744, 0.4047], ["Al", 0.0021, 0.7493, 0.4176], ["O", 0.4432, 0.4548, 0.1364], ["O", 0.6853, 0.5645, 0.7853], ["O", 0.3438, 0.0439, 0.3183], ["O", 0.4099, 0.7919, 0.0146], ["Al", 0.8675, 0.9633, 0.8188], ["O", 0.5007, 0.5159, 0.9067], ["O", 0.8172, 0.3745, 0.9133], ["Al", 0.1482, 0.254, 0.0731], ["O", 0.5897, 0.2618, 0.4824], ["O", 0.3466, 0.1176, 0.5509], ["Al", 0.7964, 0.9563, 0.1173], ["O", 0.8368, 0.7291, 0.6501], ["O", 0.1119, 0.0265, 0.5276], ["O", 0.1182, 0.5446, 0.2703], ["Al", 0.2584, 0.4104, 0.6754], ["O", 0.3946, 0.3593, 0.6151], ["Y", 0.7658, 0.3627, 0.5244], ["Al", 0.2536, 0.7541, 0.0426], ["N", 0.6819, 0.7246, 0.4021], ["O", 0.8847, 0.4889, 0.6566], ["N", 0.7421, 0.8001, 0.1237]]}, "structure_after_r2scan": {"lattice_angstrom": [[11.287, 0.108, -0.164], [0.108, 11.314, 0.004], [-0.164, 0.004, 11.16]], "sites_fractional": [["Y", 0.6051, 0.1481, 0.8636], ["Al", 0.923, 0.1245, 0.2015], ["Al", 0.9477, 0.0241, 0.4825], ["Al", 0.7624, 0.742, 0.9684], ["Y", 0.11, 0.908, 0.7161], ["O", 0.918, 0.4622, 0.1473], ["O", 0.7731, 0.0869, 0.7922], ["O", 0.0041, 0.9233, 0.8742], ["O", 0.522, 0.1295, 0.6839], ["Al", 0.7778, 0.7309, 0.2704], ["O", 0.0952, 0.7119, 0.7773], ["Al", 0.8219, 0.6097, 0.7405], ["O", 0.5079, 0.6936, 0.5616], ["N", 0.956, 0.4079, 0.4121], ["Al", 0.5828, 0.5091, 0.1755], ["Al", 0.4651, 0.2266, 0.5761], ["O", 0.2811, 0.6935, 0.1966], ["Al", 0.5798, 0.6039, 0.4487], ["O", 0.5869, 0.3414, 0.8105], ["Al", 0.3727, 0.7302, 0.6353], ["O", 0.1777, 0.2535, 0.6741], ["O", 0.9078, 0.8704, 0.4629], ["O", 0.6348, 0.4967, 0.5482], ["O", 0.4421, 0.5755, 0.3628], ["O", 0.1788, 0.2331, 0.4016], ["O", 0.2848, 0.6185, 0.9555], ["Al", 0.1545, 0.6404, 0.6485], ["O", 0.4379, 0.7145, 0.7783], ["Al", 0.4928, 0.0172, 0.2819], ["N", 0.081, 0.7364, 0.0545], ["O", 0.6834, 0.4732, 0.0615], ["O", 0.2499, 0.037, 0.7571], ["Al", 0.4424, 0.6604, 0.9253], ["O", 0.8712, 0.6541, 0.8944], ["O", 0.7645, 0.8622, 0.8673], ["O", 0.9641, 0.1342, 0.3648], ["O", 0.8066, 0.2371, 0.1469], ["O", 0.2138, 0.9116, 0.0174], ["Al", 0.0282, 0.661, 0.9141], ["Al", 0.196, 0.1614, 0.547], ["O", 0.1148, 0.4739, 0.6464], ["O", 0.5049, 0.9366, 0.15], ["Y", 0.9684, 0.3549, 0.8008], ["Al", 0.2052, 0.4865, 0.9403], ["Al", 0.0553, 0.9047, 0.0278], ["Y", 0.5927, 0.8319, 0.7685], ["Al", 0.7773, 0.7975, 0.5308], ["Al", 0.2265, 0.1904, 0.8185], ["Y", 0.3014, 0.4731, 0.2534], ["O", 0.2239, 0.7841, 0.5989], ["O", 0.5476, 0.6701, 0.1846], ["O", 0.5704, 0.2397, 0.0335], ["O", 0.361, 0.1788, 0.9006], ["Al", 0.8163, 0.3797, 0.0768], ["O", 0.2226, 0.3945, 0.0688], ["O", 0.8669, 0.2642, 0.6501], ["Al", 0.9956, 0.4986, 0.5449], ["Al", 0.42, 0.7029, 0.2735], ["O", 0.2769, 0.3994, 0.8318], ["O", 0.9308, 0.0031, 0.662], ["O", 0.6314, 0.425, 0.3045], ["O", 0.3053, 0.5776, 0.648], ["Al", 0.6933, 0.0733, 0.3741], ["Al", 0.5448, 0.8445, 0.4895], ["O", 0.4233, 0.8196, 0.3736], ["Al", 0.4038, 0.0268, 0.6968], ["Al", 0.6669, 0.1624, 0.1308], ["N", 0.5853, 0.1554, 0.2703], ["O", 0.058, 0.5066, 0.8992], ["O", 0.1071, 0.229, 0.9161], ["O", 0.4826, 0.975, 0.84], ["Y", 0.2633, 0.9091, 0.4363], ["O", 0.3845, 0.3047, 0.3253], ["Y", 0.4258, 0.3507, 0.9757], ["O", 0.2661, 0.1688, 0.1346], ["Al", 0.2908, 0.1857, 0.2904], ["Al", 0.8198, 0.1216, 0.6514], ["N", 0.9288, 0.6753, 0.2919], ["Y", 0.5096, 0.5037, 0.6979], ["Y", 0.3725, 0.0079, 0.0056], ["O", 0.7912, 0.0931, 0.4988], ["O", 0.7876, 0.0301, 0.2584], ["Al", 0.5424, 0.2985, 0.3339], ["O", 0.664, 0.8798, 0.5965], ["Al", 0.9678, 0.5154, 0.2799], ["Al", 0.1028, 0.696, 0.2174], ["O", 0.0429, 0.2438, 0.189], ["Al", 0.5667, 0.8001, 0.0911], ["N", 0.9547, 0.9968, 0.1074], ["Al", 0.0317, 0.2734, 0.3483], ["O", 0.6047, 0.7278, 0.9499], ["O", 0.1263, 0.8045, 0.3413], ["O", 0.6958, 0.044, 0.032], ["O", 0.0441, 0.6465, 0.5256], ["Al", 0.6652, 0.4516, 0.8977], ["O", 0.4228, 0.8931, 0.6058], ["O", 0.5834, 0.9709, 0.4038], ["Al", 0.0017, 0.7519, 0.4153], ["O", 0.445, 0.4572, 0.1367], ["O", 0.6854, 0.563, 0.7858], ["O", 0.3442, 0.0433, 0.3198], ["O", 0.4097, 0.7866, 0.0193], ["Al", 0.8647, 0.9604, 0.8139], ["O", 0.5018, 0.5176, 0.9059], ["O", 0.8166, 0.3727, 0.9156], ["Al", 0.1479, 0.255, 0.0719], ["O", 0.5857, 0.2631, 0.4862], ["O", 0.3452, 0.1184, 0.5529], ["Al", 0.7986, 0.954, 0.1164], ["O", 0.8392, 0.7305, 0.6541], ["O", 0.1116, 0.0271, 0.5268], ["O", 0.1221, 0.5453, 0.2694], ["Al", 0.2571, 0.4099, 0.6745], ["O", 0.3915, 0.3585, 0.6147], ["Y", 0.7624, 0.3666, 0.5096], ["Al", 0.2537, 0.752, 0.0435], ["N", 0.687, 0.7239, 0.4061], ["O", 0.8851, 0.4914, 0.6561], ["N", 0.7425, 0.8005, 0.1241]]}, "run_times": ["r²SCAN and HSE06 on the channel's crystal in our DFT code (8 atoms): 41 s on 16 vCPUs (AMD EPYC).", "melt and quench of the insulator on the channel with PET-MAD, 10 runs (245 atoms): 1,083 to 1,680 s each on 16 vCPUs (AMD EPYC).", "r²SCAN relaxation of the stack in our DFT code, 10 runs (245 atoms): 152 to 309 s each on 16 vCPUs (AMD EPYC, Intel Xeon).", "melt, quench and vibrations of the glass with PET-MAD, on its energy's gradient, 6 runs (119 atoms): 2,764 to 5,544 s each on 4 vCPUs (AMD EPYC, Intel Xeon).", "r²SCAN relaxation of the glass in our DFT code, 6 runs (119 atoms): 81 to 229 s each on 16 vCPUs (AMD EPYC, Intel Xeon).", "levels of the glass in our DFT code, once with HSE06 and twice with dielectric-dependent PBE0, 6 runs (119 atoms): 150 to 513 s each on 16 vCPUs (AMD EPYC, Intel Xeon)."]}